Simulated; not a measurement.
{"formula": "RbMgVBr6", "space_group": "C2", "property": "relaxed structure and formation energy", "method": {"name": "r²SCAN+U+rVV10 (U = 1 eV on V)", "program": "dft", "known_error": "On oxides and halides with a U in our tests, it missed measured formation enthalpies by 0.03 eV per atom and volumes by 2% on average. Its competing phases and elements may have used any of our builds. Put on one zero, their energies agreed within 0.13 meV per atom in nine of ten, but about one magnetic run in fifty ended in another state."}, "notes": ["A learned potential took the relaxation's first steps, and DFT finished it. No distortion of lower symmetry was looked for, except any that an order of spins or orbitals brings, so the crystal may be unstable against one.", "The hull is built from a list of measured and predicted phases of these elements, in the same method. Most of those were relaxed by a learned potential and then loosely by DFT, which in a few left the potential's cell as it was.", "The energies of the metals with a U, and of O₂, F₂ and Cl₂, each have a shift that is fitted to measured formation enthalpies.", "A label such as Br1 counts that element's sites, in the structure's order.", "The crystal's structure is within 0.1 Å of space group P312.", "The formation energy is relative to bcc Rb, hcp Mg, V's fitted energy and solid Br₂.", "Our list of phases has no other structure of this formula, so none was compared.", "In our tests on five chlorides and bromides, the gap in r²SCAN with a U was up to 1.5 eV too narrow.", "r²SCAN+U+rVV10 can choose the wrong magnetic order, or give one to a crystal that really has none.", "With a U, an order of the d orbitals can distort a crystal far more than it really does."], "caution": "Some of these results are doubtful; see the notes after them.", "values": {"formation_energy_eV_per_atom": -1.464, "energy_above_hull_meV_per_atom": 39, "band_gap_eV": 1.42, "gap_is_direct": true, "least_direct_gap_eV": 1.42, "density_g_per_cm3": 3.59, "volume_Å3_per_atom": 32.88, "magnetic_order": "ferromagnetic", "kind_of_order_is_decided_in_this_method": false, "net_moment_μB_per_formula_unit": 2.0, "dimensions_of_bonding": 3, "is_polar": false, "nearest_neighbours_Å": {"V–Br": 2.54, "Mg–Br": 2.65, "Rb–Br": 3.37}, "neighbours": {"Rb": "6 Br (4 at 3.37 and 2 at 3.38 Å) [RbBr₆ octahedron, angles 79 to 103°]", "Mg": "6 Br (4 at 2.65 and 2 at 2.66 Å) [MgBr₆ octahedron, angles 82 to 97°]", "V": "6 Br (2 at 2.54, 2 at 2.56 and 2 at 2.57 Å) [VBr₆ octahedron, angles 85 to 97°]", "Br1": "1 V at 2.56 Å, 1 Mg at 2.65 Å and 1 Rb at 3.37 Å", "Br2": "1 V at 2.54 Å, 1 Mg at 2.66 Å and 1 Rb at 3.38 Å", "Br3": "1 V at 2.57 Å, 1 Mg at 2.65 Å and 1 Rb at 3.37 Å"}, "shortest_distances_of_other_pairs_Å": {"Mg–V": 3.88}, "lowest_mixture_of_other_formulas": [{"formula": "Rb3V2Br9", "space_group": "P6_3/mmc", "share_of_atoms": 0.518, "formation_energy_eV_per_atom": -1.499, "structure_is_from": "the Materials Project"}, {"formula": "MgBr2", "space_group": "P-3m1", "share_of_atoms": 0.333, "formation_energy_eV_per_atom": -1.71, "structure_is_from": "the Materials Project"}, {"formula": "VBr3", "space_group": "P-1", "share_of_atoms": 0.148, "formation_energy_eV_per_atom": -1.048, "structure_is_by_analogy": true}], "energy_above_that_mixture_meV_per_atom": 39}, "structure": {"cell": {"a": 6.728, "b": 11.664, "c": 7.542, "beta": 90.34}, "sites": [["Rb", "2a", 0, 0, 0], ["Mg", "2b", 0, 0.3332, 0.5], ["V", "2b", 0, 0.6676, 0.5], ["Br", "4c", 0.127, 0.5053, 0.7], ["Br", "4c", 0.1752, 0.8125, 0.6977], ["Br", "4c", 0.1909, 0.1801, 0.6967]], "relaxed_in": "r²SCAN+U+rVV10 (U = 1 eV on V)", "before_relaxation": {"source": "a calculated one from the Alexandria database", "space_group": "P312", "cell": {"a": 6.843, "c": 7.786}, "sites": [["Rb", "1a", 0, 0, 0], ["Mg", "1d", "1/3", "2/3", 0.5], ["V", "1f", "2/3", "1/3", 0.5], ["Br", "6l", 0.3786, 0.0139, 0.3083]]}}, "notes_on_the_results": {"notes": ["Another state ties with parallel spins, which are shown by convention.", "The lowest orders that were compared lie within 1 meV per magnetic atom of each other, so in this method the crystal would order only below about 10 K, if at all, unless other pairs of spins couple more strongly.", "The crystal's relaxation began in space group P312 with 9 atoms in the primitive cell, and didn't keep that symmetry.", "Through its 6 Br, Mg shares edges with 3 V. Through its 6 Br, V shares edges with 3 Mg. That count leaves out Rb.", "The magnetic order is undecided, since the lowest states are too close to rank with confidence.", "The gap depends on the order: in r²SCAN+U+rVV10 and on the same k-points, another state, with opposed spins and no net moment, has a gap that is 0.11 eV wider.", "Occupations of the d shells' natural orbitals, out of 1 for each spin, with U = 1 eV on V: V, majority 0.99 × 2, 0.32, 0.30, 0.14 and minority 0.24, 0.23, 0.08, 0.06 × 2.", "The electrons with a U may settle in several states, and this is the lowest that a search found in this cell. The orbitals with a U have less symmetry than the starting structure, and the atoms were free to follow.", "The band gap is direct, at the zone-boundary point k = (0, 1, 0). Both edges of the gap belong to the majority spin. The valence bands are as high at Γ, to within 0.01 eV. Here k is in the reciprocal axes of the conventional cell."]}, "run_times": {"relaxation_and_ground_state": ["The learned potential PET-OMat, first guess at the structure, which DFT may not use (9 atoms): 8 s on 4 vCPUs (AMD EPYC).", "r²SCAN+U+rVV10 single point (9 atoms, 48 k-points, spin-polarised): 27 s on 4 vCPUs (AMD EPYC).", "r²SCAN+U+rVV10 search for the lowest filling of the orbitals, 3 runs (9 atoms, 12 k-points, spin-polarised, light settings): 16 s to 2.4 min each on 4 vCPUs, summing to 4.5 min.", "r²SCAN+U+rVV10 single point, 18 runs: from 11 s (9 atoms, 32 k-points, spin-polarised) to 39 s (9 atoms, 48 k-points, spin-polarised) on 4 vCPUs, summing to 7.0 min.", "r²SCAN+U+rVV10 single point, 2 runs (18 atoms, 12 k-points, spin-polarised, light settings): 7 to 9 s each on 16 vCPUs (Intel Xeon).", "r²SCAN+U+rVV10 relaxation, 6 runs (spin-polarised): from 11 s (9 atoms, 144 k-points, 2 steps) to 29 s (9 atoms, 32 k-points, 8 steps) on 16 vCPUs, summing to 1.9 min.", "r²SCAN+U+rVV10 single point with band energies, 2 runs (9 atoms, 144 k-points, spin-polarised): 18 s (bands at 10 k-points) and 34 s (bands at 76 k-points) on 16 vCPUs.", "Together these used 97 vCPU-minutes."]}}